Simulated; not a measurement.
{"formula": "Li2CdSiO4", "space_group": "Pmn2_1", "property": "infrared spectrum", "method": {"name": "r²SCAN, from the harmonic vibrations at Γ and the Born charges", "program": "dft", "known_error": "In our tests of r²SCAN on 200 measured infrared and Raman lines of 41 crystals, half of the frequencies were within 1.6% and nine in ten within 7%, soft ones worst, but no intensity was compared with a measurement."}, "notes": ["By symmetry, the optical modes are 10A2, seen in Raman spectra alone; and 13A1 + 9B1 + 13B2, seen in both Raman and infrared spectra.", "Only a few kinds of bond are examined in naming a mode's motion, so it may also stretch others.", "The lines are at their harmonic, transverse frequencies. Stability away from Γ wasn't calculated. Intensities are areas, averaged over directions and for a mole of the formula as it's written. A relative one has the largest as 100, and is null where symmetry forbids the line. Brackets give the direction of the field that is absorbed. Only the main shares of the kinetic energy are given.", "The remaining notes are on the crystal's structure and ground state.", "The gap in r²SCAN is typically 20 to 30% too narrow, by our tests."], "structure": {"cell": {"a": 6.505, "b": 5.323, "c": 5.043}, "sites": [["Li", "4b", 0.2495, 0.1703, 0], ["Cd", "2a", 0, 0.3226, 0.4962], ["Si", "2a", 0, 0.6871, 0.0071], ["O", "2a", 0, 0.3854, 0.9329], ["O", "2a", 0, 0.7112, 0.3305], ["O", "4b", 0.2024, 0.8272, 0.8831]], "relaxed_in": "r²SCAN", "starting_structure": "a calculated one from the Materials Cloud three-dimensional crystals database, as copied in the data set Massive Atomic Diversity"}, "values": {"infrared_active_lines": 35, "strongest_line_cm-1": 881, "its_intensity_km_per_mol": 916, "total_intensity_km_per_mol": 4426, "highest_polar_longitudinal_frequency_cm-1": 988, "lines": [{"frequency_cm-1": 79, "symmetry": "A2", "relative_intensity": null, "raman_active": true, "kinetic_energy": "Cd 81%"}, {"frequency_cm-1": 89, "symmetry": "A1 (∥ c)", "relative_intensity": 0, "raman_active": true, "kinetic_energy": "Cd 92%"}, {"frequency_cm-1": 103, "symmetry": "B2 (∥ b)", "relative_intensity": 0, "raman_active": true, "kinetic_energy": "Cd 94%"}, {"frequency_cm-1": 158, "symmetry": "B2 (∥ b)", "relative_intensity": 5, "raman_active": true, "kinetic_energy": "Cd 42%, O 37%, Si 17%"}, {"frequency_cm-1": 161, "symmetry": "B1 (∥ a)", "relative_intensity": 5, "raman_active": true, "kinetic_energy": "O 50%, Cd 34%"}, {"frequency_cm-1": 169, "symmetry": "A1 (∥ c)", "relative_intensity": 8, "raman_active": true, "kinetic_energy": "Cd 41%, O 39%"}, {"frequency_cm-1": 182, "symmetry": "A2", "relative_intensity": null, "raman_active": true, "kinetic_energy": "O 82%, Li 17%", "motion": "turns SiO₄ groups"}, {"frequency_cm-1": 205, "symmetry": "A1 (∥ c)", "relative_intensity": 3, "raman_active": true, "kinetic_energy": "O 53%, Si 33%", "motion": "shifts SiO₄ groups"}, {"frequency_cm-1": 233, "symmetry": "B2 (∥ b)", "relative_intensity": 1, "raman_active": true, "kinetic_energy": "O 54%, Si 34%", "motion": "shifts SiO₄ groups"}, {"frequency_cm-1": 258, "symmetry": "A2", "relative_intensity": null, "raman_active": true, "kinetic_energy": "O 67%, Si 30%", "motion": "shifts SiO₄ groups"}, {"frequency_cm-1": 293, "symmetry": "B1 (∥ a)", "relative_intensity": 0, "raman_active": true, "kinetic_energy": "O 83%, Li 16%", "motion": "turns SiO₄ groups"}, {"frequency_cm-1": 319, "symmetry": "B2 (∥ b)", "relative_intensity": 3, "raman_active": true, "kinetic_energy": "O 92%", "motion": "turns SiO₄ groups"}, {"frequency_cm-1": 323, "symmetry": "A1 (∥ c)", "relative_intensity": 0, "raman_active": true, "kinetic_energy": "O 84%", "motion": "turns SiO₄ groups"}, {"frequency_cm-1": 325, "symmetry": "A2", "relative_intensity": null, "raman_active": true, "kinetic_energy": "O 59%, Li 40%"}, {"frequency_cm-1": 359, "symmetry": "B1 (∥ a)", "relative_intensity": 3, "raman_active": true, "kinetic_energy": "O 75%, Li 23%"}, {"frequency_cm-1": 383, "symmetry": "A2", "relative_intensity": null, "raman_active": true, "kinetic_energy": "O 70%", "motion": "stretches Cd–O"}, {"frequency_cm-1": 386, "symmetry": "B1 (∥ a)", "relative_intensity": 5, "raman_active": true, "kinetic_energy": "O 83%", "motion": "turns SiO₄ groups"}, {"frequency_cm-1": 392, "symmetry": "A2", "relative_intensity": null, "raman_active": true, "kinetic_energy": "Li 76%, O 21%"}, {"frequency_cm-1": 406, "symmetry": "B1 (∥ a)", "relative_intensity": 26, "raman_active": true, "kinetic_energy": "Li 70%, O 22%"}, {"frequency_cm-1": 410, "symmetry": "A1 (∥ c)", "relative_intensity": 21, "raman_active": true, "kinetic_energy": "Li 85%"}, {"frequency_cm-1": 427, "symmetry": "B2 (∥ b)", "relative_intensity": 11, "raman_active": true, "kinetic_energy": "Li 54%, O 44%"}, {"frequency_cm-1": 428, "symmetry": "B1 (∥ a)", "relative_intensity": 3, "raman_active": true, "kinetic_energy": "Li 78%, O 16%"}, {"frequency_cm-1": 435, "symmetry": "A1 (∥ c)", "relative_intensity": 17, "raman_active": true, "kinetic_energy": "O 71%, Li 27%", "motion": "bends SiO₄ groups"}, {"frequency_cm-1": 435, "symmetry": "B2 (∥ b)", "relative_intensity": 0, "raman_active": true, "kinetic_energy": "Li 73%, O 25%"}, {"frequency_cm-1": 442, "symmetry": "A2", "relative_intensity": null, "raman_active": true, "kinetic_energy": "Li 60%, O 36%"}, {"frequency_cm-1": 453, "symmetry": "A1 (∥ c)", "relative_intensity": 17, "raman_active": true, "kinetic_energy": "Li 76%, O 22%"}, {"frequency_cm-1": 465, "symmetry": "A2", "relative_intensity": null, "raman_active": true, "kinetic_energy": "Li 74%, O 26%"}, {"frequency_cm-1": 472, "symmetry": "A1 (∥ c)", "relative_intensity": 0, "raman_active": true, "kinetic_energy": "Li 68%, O 30%"}, {"frequency_cm-1": 478, "symmetry": "B1 (∥ a)", "relative_intensity": 15, "raman_active": true, "kinetic_energy": "Li 65%, O 35%"}, {"frequency_cm-1": 483, "symmetry": "B2 (∥ b)", "relative_intensity": 53, "raman_active": true, "kinetic_energy": "Li 80%, O 19%"}, {"frequency_cm-1": 498, "symmetry": "B2 (∥ b)", "relative_intensity": 0, "raman_active": true, "kinetic_energy": "O 63%, Li 33%", "motion": "bends SiO₄ groups"}, {"frequency_cm-1": 511, "symmetry": "A1 (∥ c)", "relative_intensity": 20, "raman_active": true, "kinetic_energy": "O 70%, Si 22%", "motion": "bends SiO₄ groups"}, {"frequency_cm-1": 514, "symmetry": "B1 (∥ a)", "relative_intensity": 18, "raman_active": true, "kinetic_energy": "O 51%, Li 31%, Si 18%", "motion": "bends SiO₄ groups"}, {"frequency_cm-1": 519, "symmetry": "B2 (∥ b)", "relative_intensity": 14, "raman_active": true, "kinetic_energy": "O 59%, Li 22%, Si 19%", "motion": "bends SiO₄ groups"}, {"frequency_cm-1": 534, "symmetry": "A2", "relative_intensity": null, "raman_active": true, "kinetic_energy": "O 70%, Li 18%", "motion": "bends SiO₄ groups"}, {"frequency_cm-1": 564, "symmetry": "B2 (∥ b)", "relative_intensity": 1, "raman_active": true, "kinetic_energy": "O 63%, Si 20%, Li 16%", "motion": "bends SiO₄ groups"}, {"frequency_cm-1": 573, "symmetry": "A1 (∥ c)", "relative_intensity": 1, "raman_active": true, "kinetic_energy": "O 70%, Si 15%", "motion": "bends SiO₄ groups"}, {"frequency_cm-1": 816, "symmetry": "A1 (∥ c)", "relative_intensity": 0, "raman_active": true, "kinetic_energy": "O 95%", "motion": "stretches Si–O"}, {"frequency_cm-1": 825, "symmetry": "B2 (∥ b)", "relative_intensity": 5, "raman_active": true, "kinetic_energy": "O 93%", "motion": "stretches Si–O"}, {"frequency_cm-1": 864, "symmetry": "A1 (∥ c)", "relative_intensity": 31, "raman_active": true, "kinetic_energy": "O 61%, Si 39%", "motion": "stretches Si–O antisymmetrically"}, {"frequency_cm-1": 878, "symmetry": "B2 (∥ b)", "relative_intensity": 25, "raman_active": true, "kinetic_energy": "O 58%, Si 41%", "motion": "stretches Si–O antisymmetrically"}, {"frequency_cm-1": 881, "symmetry": "B1 (∥ a)", "relative_intensity": 100, "raman_active": true, "kinetic_energy": "O 57%, Si 43%", "motion": "stretches Si–O antisymmetrically"}, {"frequency_cm-1": 893, "symmetry": "A1 (∥ c)", "relative_intensity": 46, "raman_active": true, "kinetic_energy": "O 58%, Si 42%", "motion": "stretches Si–O antisymmetrically"}, {"frequency_cm-1": 908, "symmetry": "A2", "relative_intensity": null, "raman_active": true, "kinetic_energy": "O 55%, Si 45%", "motion": "stretches Si–O antisymmetrically"}, {"frequency_cm-1": 932, "symmetry": "B2 (∥ b)", "relative_intensity": 24, "raman_active": true, "kinetic_energy": "O 59%, Si 40%", "motion": "stretches Si–O antisymmetrically"}]}, "ground_state": {"method": "r²SCAN", "program": "dft", "energy_above_hull_meV_per_atom": 0, "magnetic_order": "none"}, "notes_on_the_results": {"notes": ["The Born charges, as means over directions and each element's atoms, are 1.03 for Li, 2.24 for Cd, 2.90 for Si and −1.80 for O. A line's dipole needn't follow from the mean Born charges, since their principal values run from −2.45 to −1.41 for O."]}, "run_times": {"this_property": ["r²SCAN DFPT Γ-point phonons, permittivity and Born charges with their ground state (16 atoms, 72 k-points, further k-points of its own for the field's response): 25 s on 16 vCPUs (AMD EPYC)."]}}